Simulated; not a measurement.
{"formula": "CaSeO4", "space_group": "P2_1/c", "property": "Bader charges", "method": {"name": "r²SCAN, with Bader's analysis of the density", "program": "our DFT code", "known_error": "In our tests on over 100 crystals, our DFT code's and VASP's mean charges of an element differed by 0.01 e in the median, and by about 0.3 e at most, in perchlorates, where our DFT code's match a calculation with all the electrons."}, "notes": ["A Bader charge is not an oxidation state: in a salt it's usually smaller, and in an alloy it also counts how the atoms share the space.", "Our own script averages the atoms' charges, and gives any maximum of the density on a bond between two like atoms of a non-metal or metalloid to those atoms.", "The remaining notes are on the crystal's structure and ground state.", "A real form can lie above another if it is made at high pressure or temperature. DFT can also misrank two forms, as r²SCAN puts rutile above anatase, and hcp Co above bcc.", "The gap in r²SCAN is typically 20 to 30% too narrow, by our tests."], "caution": "The crystal's structure or ground state is in some doubt; see the notes after the results.", "values": {"mean_charges_e": {"Ca": 1.69, "Se": 2.98, "O": -1.17}, "mean_basin_volumes_Å3": {"Ca": 12.0, "Se": 7.9, "O": 14.7}}, "structure": {"cell": {"a": 6.691, "b": 7.088, "c": 8.316, "beta": 127.12}, "sites": [["Ca", "4e", 0.1876, 0.149, 0.2788], ["Se", "4e", 0.3107, 0.6621, 0.195], ["O", "4e", 0.1197, 0.6546, 0.607], ["O", "4e", 0.1772, 0.5008, 0.2438], ["O", "4e", 0.3432, 0.6018, 0.0208], ["O", "4e", 0.3993, 0.2095, 0.1131]], "relaxed_in": "r²SCAN", "starting_structure": "a calculated one from the Materials Project"}, "ground_state": {"method": "r²SCAN", "program": "our DFT code", "energy_above_hull_meV_per_atom": 8, "magnetic_order": "none"}, "notes_on_the_results": {"notes": ["The remaining notes are on the crystal's structure and ground state.", "The crystal lies 8 meV per atom above another structure of this formula, one from the Materials Project in space group Cmce."]}, "run_times": {"this_property": ["Our DFT code, r²SCAN single point with Bader charges (24 atoms, 126 k-points): 12 s on 16 vCPUs (AMD EPYC)."]}}